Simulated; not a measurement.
{"formula": "GaSb", "crystal": "GaSb", "space_group": "F-43m", "property": "how much a point defect lowers the lattice thermal conductivity", "of": {"defect": "Mg on Ga's site", "site": "4a (0, 0, 0)", "charge": -1, "unpaired_electrons": 0, "guest's_distance_from_that_site_in_r²SCAN_Å": 0.0, "masses_amu": {"Mg": 24.3, "Ga": 69.7}, "1e20_per_cm3_as_percent_of_the_atoms": 0.29}, "series": ["Defects on Ga's site in GaSb, at a charge of −1, as scatterers of heat", "Mg on Ga's site in GaSb, at each charge, as a scatterer of heat", "Mg on Ga's site in different crystals, at a charge of −1, as a scatterer of heat"], "method": {"programs": "VASP 6.6.1 for the forces, phono3py 4.13 for three-phonon scattering and the Boltzmann equation, FourPhonon 1.3 for four-phonon scattering, and our own scripts for the sum over the three lowest branches, isotope scattering (by Tamura's formula), relaxations, force constants and T-matrix", "steps": ["The defect's spin and starting structure were taken from a separate search of ours in VASP, among several structures. By that search's energies in r²SCAN+rVV10, set against HSE06's band edges, this is its stable charge for Fermi levels from 0.02 to 0.88 eV above the valence-band top, in a gap of 0.88 eV.", "It was relaxed in r²SCAN in supercells of 64 and 216 sites, and from r²SCAN's structure in HSE06 and in PBEsol in 64, each at that method's own lattice constants, in a uniform background charge. Since one k-point can distort a defect in the small supercell, r²SCAN relaxed it there with 4 symmetric ones, and the force that one alone then leaves was taken out of the other two methods' relaxations. Its distances and stretching constants are given for the large supercell in r²SCAN, and for the small one in the other two.", "In each of those, force constants were calculated for the guest and its first neighbours, and for any far-moved or spin-bearing atoms and their neighbours, by moves of ±0.02 Å, with symmetry used for equivalent atoms. In r²SCAN's small supercell that was done for the nearest 17 atoms, out to about the second neighbours, and every method takes the outer ones' part from there. HSE06 and PBEsol take the change from the small supercell to the large one from r²SCAN. Further out, to about 12 Å, the change in the force constants comes from the defect's strain and the pure crystal's third-order constants.", "Each phonon's rate of scattering is the T-matrix's, which holds to all orders for one defect in an endless crystal (after Mingo and others, 2010). It's averaged over the defect's orientations, multiplied by the concentration, and added to the phonon's other rates. A rate that is given for a frequency is a weighted mean over the phonons within about 12% of it, each scaled to it as the fourth power (or within about 20% and as the square, for the pure crystal's). So near a sharp resonance it can be far from the rate at that very frequency. Mass and bonds interfere, so their separate parts don't add up to the whole. A resonance here is a frequency at which one scattering channel's phase shift rises through an odd multiple of π/2, where that channel scatters as strongly as it can. It may be sharp or very broad, and is counted only if the shift goes on by at least 0.1π before it falls back. The shifts are found with the crystal's spectrum smoothed over about 0.2% of its highest frequency, so a resonance that needs a sharper feature of that spectrum, such as a flat band's edge, isn't counted. In 200 tests on coarser grids of frequencies and wavevectors, 96% gave the same result within 3%. In the others the lowest resonance moved by up to 60%, or was found on only one grid.", "The pure crystal was relaxed in each method, at 0 K and with no thermal expansion. HSE06's was relaxed in r²SCAN with the hybrid's change in the forces and stress added, as found in a supercell of 64 atoms.", "Its harmonic force constants come from moving each atom by ±0.02 Å, in r²SCAN in a supercell of 216 atoms. HSE06's and PBEsol's are those, plus the method's own difference from r²SCAN in 64 atoms. Each supercell has one k-point, away from Γ, and a cutoff of 420 eV. The host's Ga has its d shell in the PAW core. The dipoles' long-range part has VASP's Born charges in PBEsol, and the electronic permittivity in r²SCAN from our DFT code. It's multiplied by 1.07 in HSE06 and 0.92 in PBEsol, as fitted to their distant force constants.", "Its third- and fourth-order constants were fitted to the forces in small, randomly shaken supercells, in r²SCAN and in PBEsol. HSE06 has no fit of its own. It takes r²SCAN's, with the third order multiplied by 1.07, the ratio of the two methods' cubic forces in one shaken supercell.", "The conductivity is the lattice's alone, with three-phonon, four-phonon and natural isotope scattering, and is a mean over directions unless one is named. Relaxation times were summed over a mesh of 29,791 wavevectors, except in the three lowest branches, which our own script summed over 6,000 distinct ones that crowd towards Γ. There the three- and four-phonon rates are interpolated, with the three-phonon ones near Γ calculated on meshes two and four times as fine. For longer waves than were calculated, both are taken to fall as the square of the frequency. What the full solution of the Boltzmann equation adds to the relaxation times' result was taken from a mesh of 9,261 wavevectors, and the tunnelling between branches was added."], "known_error": "This method missed our pass mark against measurements at 300 K. For 11 impurities that give few free carriers, r²SCAN's added thermal resistivity is typically off by a factor of 1.6, either way, where the mark was 1.5. The worst three are off by 2.5 to 3, and the conductivity itself typically by 22%. Of 21 pairs of their samples that differ clearly, 15 are in the right order. A twelfth impurity gave no result. It's much worse for dopants that give free carriers. For five in Si, 3C-SiC and GaN, the measured added resistivity is typically four times r²SCAN's, and can be far more, probably because the carriers' own scattering is left out. So these values aren't those of a crystal with that many free carriers. The change in the force constants is cut off beyond the nearest atoms, in every method alike. Against r²SCAN's own forces for a frozen sound wave, on ten dopants, that put the bonds' part of the scattering off by about 10% in the middle of the acoustic band, and by a typical factor of 1.5 (2.7 at worst) at the lowest frequencies tested, either way. Against published calculations of 12 defects, r²SCAN's added resistivity is within 40% for nine. For three shallow dopants it's about two to four times smaller than theirs, which we haven't explained."}, "results": {"r²SCAN": {"mean_conductivity_at_300_K_without_free_carriers_W_per_m_K": {"pure": 36.0, "1e17 per cm³": 35.9, "1e18 per cm³": 35.7, "1e19 per cm³": 33.2, "1e20 per cm³": 22.7, "1e21 per cm³": 9.78}, "defects_per_cm3_that_lower_it_by": {"a tenth": 1.4e+19, "half": 2.1e+20}, "with_1e20_defects_per_cm3": {"fall_at_300_K_percent": 37, "added_thermal_resistivity_at_300_K_m_K_per_kW": 16, "conductivity_at_300_K_with_part_of_the_scattering_W_per_m_K": {"the change of mass alone": 32.6, "the change of the bonds alone": 22.2}, "other_conductivities_W_per_m_K": {"at 200 K": {"pure": 58.8, "with_defects": 31.7}, "at 400 K": {"pure": 25.2, "with_defects": 17.6}, "at 600 K": {"pure": 15.2, "with_defects": 12.0}, "with boundaries that limit free paths to 20 nm, at 300 K": {"pure": 4.6, "with_defects": 3.9}, "with boundaries that limit free paths to 100 nm, at 300 K": {"pure": 11.0, "with_defects": 8.08}, "with boundaries that limit free paths to 1000 nm, at 300 K": {"pure": 23.4, "with_defects": 15.1}}, "below_which_half_of_the_heat_is_carried_by_relaxation_times_at_300_K": {"frequency_THz": {"pure": 1.2}, "free_path_nm": {"pure": 530}}, "mean_scattering_rates_of_phonons_at_300_K_per_ns": {"0.5 THz": {"by_the_defects": 0.076, "by_their_mass_alone": 0.0079, "by_their_bonds_alone": 0.07, "in_the_pure_crystal": 1.8}, "1 THz": {"by_the_defects": 2.0, "by_their_mass_alone": 0.16, "by_their_bonds_alone": 2.1, "in_the_pure_crystal": 2.5}, "1.5 THz": {"by_the_defects": 31, "by_their_mass_alone": 2.1, "by_their_bonds_alone": 54, "in_the_pure_crystal": 15}, "2 THz": {"by_the_defects": 26, "by_their_mass_alone": 10, "by_their_bonds_alone": 32, "in_the_pure_crystal": 44}, "3 THz": {"by_the_defects": 4.0, "by_their_mass_alone": 1.6, "by_their_bonds_alone": 2.0, "in_the_pure_crystal": 50}}}, "lowest_resonance": "none up to 3.3 THz, below which over 90% of the pure crystal's heat is carried", "the_guest's_neighbours": [{"to": "4 Sb", "distance_Å": 2.74, "stretching_constant_eV_per_Å2": 4.6}], "Ga's_neighbours_in_the_pure_crystal": [{"to": "4 Sb", "distance_Å": 2.66, "stretching_constant_eV_per_Å2": 5.1}], "principal_stiffnesses_against_moving_that_atom_alone_eV_per_Å2": {"Mg": [6.3, 6.3, 6.3], "Ga in the pure crystal": [7.9, 7.9, 7.9]}}, "PBEsol": {"mean_conductivity_at_300_K_without_free_carriers_W_per_m_K": {"pure": 29.6, "1e17 per cm³": 29.5, "1e18 per cm³": 29.2, "1e19 per cm³": 26.3, "1e20 per cm³": 17.3, "1e21 per cm³": 7.99}, "defects_per_cm3_that_lower_it_by": {"a tenth": 8.9e+18, "half": 1.7e+20}, "with_1e20_defects_per_cm3": {"fall_at_300_K_percent": 41, "added_thermal_resistivity_at_300_K_m_K_per_kW": 24, "conductivity_at_300_K_with_part_of_the_scattering_W_per_m_K": {"the change of mass alone": 26.9, "the change of the bonds alone": 16.8}, "other_conductivities_W_per_m_K": {"at 200 K": {"pure": 49.8, "with_defects": 24.5}, "at 400 K": {"pure": 20.4, "with_defects": 13.3}, "at 600 K": {"pure": 11.8, "with_defects": 8.93}, "with boundaries that limit free paths to 20 nm, at 300 K": {"pure": 4.13, "with_defects": 3.41}, "with boundaries that limit free paths to 100 nm, at 300 K": {"pure": 9.46, "with_defects": 6.55}, "with boundaries that limit free paths to 1000 nm, at 300 K": {"pure": 19.6, "with_defects": 11.5}}, "below_which_half_of_the_heat_is_carried_by_relaxation_times_at_300_K": {"frequency_THz": {"pure": 1.2}, "free_path_nm": {"pure": 420}}, "mean_scattering_rates_of_phonons_at_300_K_per_ns": {"0.5 THz": {"by_the_defects": 0.12, "by_their_mass_alone": 0.0095, "by_their_bonds_alone": 0.12, "in_the_pure_crystal": 1.9}, "1 THz": {"by_the_defects": 4.7, "by_their_mass_alone": 0.22, "by_their_bonds_alone": 6.3, "in_the_pure_crystal": 3.7}, "1.5 THz": {"by_the_defects": 50, "by_their_mass_alone": 3.6, "by_their_bonds_alone": 56, "in_the_pure_crystal": 24}, "2 THz": {"by_the_defects": 27, "by_their_mass_alone": 9.4, "by_their_bonds_alone": 33, "in_the_pure_crystal": 53}, "3 THz": {"by_the_defects": 4.7, "by_their_mass_alone": 1.5, "by_their_bonds_alone": 2.9, "in_the_pure_crystal": 98}}}, "lowest_resonance": "none up to 2.6 THz, below which over 90% of the pure crystal's heat is carried", "the_guest's_neighbours": [{"to": "4 Sb", "distance_Å": 2.73, "stretching_constant_eV_per_Å2": 4.6}], "Ga's_neighbours_in_the_pure_crystal": [{"to": "4 Sb", "distance_Å": 2.65, "stretching_constant_eV_per_Å2": 5.1}], "principal_stiffnesses_against_moving_that_atom_alone_eV_per_Å2": {"Mg": [6.0, 6.0, 6.0], "Ga in the pure crystal": [7.7, 7.7, 7.7]}}}, "structure": {"host": {"cell_in_Å": {"r²SCAN": {"a": 6.136}, "PBEsol": {"a": 6.127}}, "sites_in_r²SCAN": [["Ga", "4a", 0.0, 0.0, 0.0], ["Sb", "4c", 0.25, 0.25, 0.25]], "starting_structure": "a calculated one from the Materials Project"}, "the_guest's_place_in_r²SCAN_as_fractions_of_the_cell": [0.0, 0.0, 0.0], "nearby_atoms_in_r²SCAN_in_Å_from_the_guest_with_x_along_a_and_y_in_the_plane_of_a_and_b": [["Mg", 0.0, 0.0, 0.0], ["Sb", 1.58, 1.58, 1.58], ["Sb", -1.58, -1.58, 1.58], ["Sb", -1.58, 1.58, -1.58], ["Sb", 1.58, -1.58, -1.58], ["Ga", 3.08, 3.08, 0.03], ["Ga", -3.08, -3.08, 0.03], ["Ga", -3.08, 0.03, -3.08], ["Ga", -0.03, 3.08, -3.08], ["Ga", 3.08, 0.03, 3.08], ["Ga", -0.03, -3.08, 3.08], ["Ga", 3.08, -3.08, -0.03], ["Ga", 0.03, -3.08, -3.08], ["Ga", 3.08, -0.03, -3.08], ["Ga", -3.08, 3.08, -0.03], ["Ga", -3.08, -0.03, 3.08], ["Ga", 0.03, 3.08, 3.08]]}, "notes": {"on all the methods": ["These values are for this defect alone, spread at random, with no clusters or precipitates. The higher concentrations may be far more than the crystal can dissolve.", "A charged defect comes with free carriers or with other defects that balance its charge, and their own scattering is left out, as is any heat that carriers conduct. For a shallow dopant, the free carriers can scatter more than the dopant does.", "The charge's pull on the ions is included only within the supercell. In 16 tests in r²SCAN, carrying it on to 11 Å by Coulomb's law typically raised the added resistivity by about 10% (from −4 to +21%), so it's probably a little low here, unless other charges screen that pull. The rates at the lowest frequencies typically rose by half, and at most nearly threefold, while some others fell. In 56 more tests it moved the lowest resonance by over 10% in about a tenth, and at most by a factor of two.", "Spin–orbit coupling is left out.", "In r²SCAN, the added resistivity at 1e20 per cm³ changes by 1.3% without the finest mesh of wavevectors, by relaxation times, and by 8.7% if the second neighbours' own force constants come from the strain alone.", "The pure crystal's band gap closes, or nearly so, at Γ in PBEsol. The supercells' k-points avoid Γ, and have a gap.", "The pure crystal's own force constants and scattering rates were calculated once beforehand, in 258 core-hours, which the runs below leave out.", "VASP prints its BRMIX warning once in a charged cell's first, rough run, since that starts from neutral atoms' density. That one is harmless."], "on r²SCAN": ["Left free, it lost some of the symmetry of r²SCAN's structure in the small supercell, but gained under 1 meV by that. The single k-point lacks that symmetry too and is the likely cause, so it was relaxed again with the symmetry held, and that is the structure used."]}, "run_times": ["r²SCAN relaxation in VASP, 4 runs (64 to 216 atoms): 408 to 1,593 s each on 32 vCPUs (AMD EPYC, Intel Xeon).", "r²SCAN relaxation in VASP (64 atoms): 70 s on 16 vCPUs (AMD EPYC).", "r²SCAN force constants in VASP (64 atoms): 782 s on 16 vCPUs (Intel Xeon).", "the change in the force constants, and the supercell's stability, 4 runs: 1 to 2 s each on 4 vCPUs (AMD EPYC).", "r²SCAN force constants in VASP, 2 runs (216 atoms): 2,002 to 2,264 s each on 32 vCPUs (AMD EPYC).", "the T-matrix, and the Boltzmann equation in phono3py, 3 runs: 275 to 372 s each on 16 vCPUs (AMD EPYC, Intel Xeon).", "the scattering's phase shifts, for any resonances, 3 runs: 71 to 88 s each on 16 vCPUs (AMD EPYC, Intel Xeon).", "HSE06 relaxation in VASP (64 atoms): 530 s on 16 vCPUs (Intel Xeon).", "HSE06 force constants in VASP (64 atoms): 1,539 s on 16 vCPUs (Intel Xeon).", "PBEsol relaxation in VASP (64 atoms): 117 s on 16 vCPUs (AMD EPYC).", "PBEsol force constants in VASP (64 atoms): 220 s on 16 vCPUs (AMD EPYC)."]}